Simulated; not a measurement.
{"formula": "HfZrRhZn", "space_group": "P4mm", "property": "electric field gradients and quadrupole couplings", "method": {"name": "r²SCAN", "program": "dft", "known_error": "In our tests on 74 crystals, 83 quadrupole couplings of various elements lay typically 10% from the measured ones, and within 25% four times in five, though small ones can be far off."}, "notes": ["The gradients are for atoms at rest. Vzz is the tensor's principal value of largest size. A coupling is the size of eQVzz/h, for the isotope's tabulated quadrupole moment Q (Stone, IAEA, INDC(NDS)-0833, 2021).", "Spin–orbit coupling is left out, which can move the gradients at and beside Hf. In our tests it moved some heavy elements' by next to nothing, and Bi's in Bi₂Se₃ by over half."], "caution": "Some of these results are doubtful; see the notes after them.", "structure": {"cell": {"a": 3.312, "c": 6.476}, "sites": [["Hf", "1a", 0, 0, 0], ["Zr", "1a", 0, 0, 0.4896], ["Rh", "1b", 0.5, 0.5, 0.2298], ["Zn", "1b", 0.5, 0.5, 0.7502]], "relaxed_in": "r²SCAN", "starting_structure": "a calculated one from the Alexandria database"}, "values": {"sites": {"Hf": {"Vzz_1e21_V_per_m2": 0.07, "asymmetry": 0.0, "isotope": "177Hf", "quadrupole_coupling_size_MHz": 5.71, "highest_NQR_line_MHz": 1.22}, "Zr": {"Vzz_1e21_V_per_m2": -1.22, "asymmetry": 0.0, "isotope": "91Zr", "quadrupole_coupling_size_MHz": 5.21, "highest_NQR_line_MHz": 1.56}, "Rh": {"Vzz_1e21_V_per_m2": -5.81, "asymmetry": 0.0}, "Zn": {"Vzz_1e21_V_per_m2": 1.37, "asymmetry": 0.0, "Vzz_axis": "along c (towards a neighbouring Rh)", "isotope": "67Zn", "quadrupole_coupling_size_MHz": 4.05, "highest_NQR_line_MHz": 1.22}}}, "ground_state": {"method": "r²SCAN", "program": "dft", "energy_above_hull_meV_per_atom": 81, "magnetic_order": "none"}, "notes_on_the_results": {"notes": ["At Hf, Zr and Rh, a coarser mesh of k-points may change the gradient by up to a quarter, or by 0.04 × 10²¹ V/m² where it is small."]}, "run_times": {"this_property": ["r²SCAN single point with electric field gradients (4 atoms, 13,824 k-points): 32 s on 16 vCPUs (AMD EPYC).", "r²SCAN single point with electric field gradients (4 atoms, 5,600 k-points): 44 s on 4 vCPUs (AMD EPYC).", "Together these used 11 vCPU-minutes."]}}